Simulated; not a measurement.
{"formula": "RbBi3O4Cl2", "space_group": "Amm2", "property": "relaxed structure and formation energy", "method": {"name": "r²SCAN", "program": "dft", "known_error": "On oxides and halides in our tests, it missed measured formation enthalpies by 0.07 eV per atom and volumes by 1% on average. Its competing phases and elements may have used any of our builds. Put on one zero, their energies agreed within 0.13 meV per atom in nine of ten, but about one magnetic run in fifty ended in another state."}, "notes": ["A learned potential took the relaxation's first steps, and DFT finished it. No distortion of lower symmetry was looked for, except any that an order of spins or orbitals brings, so the crystal may be unstable against one.", "The values with spin–orbit coupling rest on a further run, with no atom moved. All the others leave it out. In our tests on four compounds of Pb, formation energies lay 0.12 eV per atom below measured enthalpies on average without the coupling, and 0.03 below with it.", "The hull is built from a list of measured and predicted phases of these elements, in the same method. Most of those were relaxed by a learned potential and then loosely by DFT, which in a few left the potential's cell as it was.", "Without spin–orbit coupling, which lowers free atoms of Tl, Pb, Bi and Po, the cohesive energy is too high.", "A label such as Bi1 counts that element's sites, in the structure's order.", "The formation energy is relative to bcc Rb, rhombohedral Bi, O₂ molecules and Cl₂ molecules.", "Our list of phases has no other structure of this formula, so none was compared.", "With spin–orbit coupling a gap in r²SCAN is usually too narrow, so it needn't be nearer the real one than the gap without."], "values": {"formation_energy_eV_per_atom": -1.511, "energy_above_hull_meV_per_atom": 17, "cohesive_energy_eV_per_atom": 3.67, "band_gap_eV": 2.98, "gap_is_direct": false, "least_direct_gap_eV": 3.05, "density_g_per_cm3": 6.8, "volume_Å3_per_atom": 20.68, "magnetic_order": "none", "formation_energy_with_spin_orbit_eV_per_atom": -1.381, "band_gap_with_spin_orbit_eV": 2.6, "least_direct_gap_with_spin_orbit_eV": 2.79, "dimensions_of_bonding": 3, "is_polar": true, "nearest_neighbours_Å": {"Bi–O": 2.18, "Rb–O": 2.83, "Rb–Cl": 3.26, "Bi–Cl": 3.3}, "neighbours": {"Rb": "4 O at 2.83 Å and 4 Cl (2 at 3.26 and 2 at 3.35 Å) [distorted RbO₄Cl₄ square antiprism]", "Bi1": "4 O at 2.25 Å and 2 Cl at 3.31 Å [2 more Cl at 3.42 Å]", "Bi2": "4 O at 2.18 Å, 4 Bi (2 at 3.54 and 2 at 3.56 Å) and 4 Cl (2 at 3.74 and 2 at 3.87 Å) [1 more Cl at 4.16 Å]", "Bi3": "4 O at 2.26 Å and 4 Cl (2 at 3.30 and 2 at 3.39 Å)", "O": "3 Bi (1 at 2.18, 1 at 2.25 and 1 at 2.26 Å) and 1 Rb at 2.83 Å", "Cl1": "6 Bi (2 at 3.30, 2 at 3.31 and 2 at 3.87 Å) and 2 Rb at 3.35 Å", "Cl2": "2 Rb at 3.26 Å and 4 Bi (2 at 3.39 and 2 at 3.42 Å)"}, "shortest_distances_of_other_pairs_Å": {"Rb–Bi": 3.65}, "lowest_mixture_of_other_formulas": [{"formula": "Bi24O31Cl10", "space_group": "P2/c", "share_of_atoms": 0.65, "formation_energy_eV_per_atom": -1.369, "structure_is_from": "the Materials Project"}, {"formula": "RbCl", "space_group": "Fm-3m", "share_of_atoms": 0.2, "formation_energy_eV_per_atom": -2.225, "structure_is_from": "the Materials Project"}, {"formula": "Bi2O3", "space_group": "P2_1/c", "share_of_atoms": 0.15, "formation_energy_eV_per_atom": -1.284, "structure_is_from": "the Materials Project"}], "energy_above_that_mixture_meV_per_atom": 17}, "structure": {"cell": {"a": 5.587, "b": 5.567, "c": 13.299}, "sites": [["Rb", "2a", 0, 0, 0], ["Bi", "2a", 0, 0, 0.2743], ["Bi", "2b", 0.5, 0, 0.4384], ["Bi", "2b", 0.5, 0, 0.7716], ["O", "8f", 0.2618, 0.2386, 0.3546], ["Cl", "2a", 0, 0, 0.6397], ["Cl", "2b", 0.5, 0, 0.1258]], "relaxed_in": "r²SCAN", "before_relaxation": {"source": "a calculated one, made by putting other elements into a structure from the Materials Project or the Crystallography Open Database and relaxing it with the learned potential PET-OMat", "space_group": "Amm2", "cell": {"a": 5.659, "b": 5.618, "c": 13.719}, "sites": [["Rb", "2a", 0, 0, 0], ["Bi", "2a", 0, 0, 0.275], ["Bi", "2b", 0.5, 0, 0.4348], ["Bi", "2b", 0.5, 0, 0.7721], ["O", "8f", 0.2604, 0.2407, 0.3545], ["Cl", "2a", 0, 0, 0.6444], ["Cl", "2b", 0.5, 0, 0.1305]]}}, "notes_on_the_results": {"notes": ["Through its 4 O and 2 Cl, Bi1 shares edges with 6 Bi, and corners with 6 Bi (Bi–Cl–Bi 112 to 115°). Through its 4 O and 4 Cl, Bi2 shares a face with 1 Bi, edges with 4 Bi, and corners with 12 Bi. Through its 4 O and 4 Cl, Bi3 shares a face with 1 Bi, edges with 6 Bi, and corners with 8 Bi. That count leaves out Rb.", "No moments survive from a start with parallel spins.", "The band gap is indirect, from a point near k = (0.33, 0.33, 1) to Γ. The least direct gap lies at Γ. Here k is in the reciprocal axes of the conventional cell.", "Without spin–orbit coupling, a wide gap in r²SCAN of an oxide of Bi is typically within about 10% of the measured edge of absorption."]}, "run_times": {"relaxation_and_ground_state": ["r²SCAN single point, 3 runs (10 atoms): from 8 s (48 k-points, spin-polarised) to 19 s (200 k-points) on 4 vCPUs, summing to 39 s.", "r²SCAN relaxation (10 atoms, 48 k-points, 4 steps): 17 s on 4 vCPUs (Intel Xeon).", "r²SCAN single point with band energies, 2 runs (10 atoms, 48 k-points): 19 s (bands at 14 k-points) and 21 s (bands at 63 k-points) on 4 vCPUs.", "r²SCAN+SOC single point with band energies, 2 runs (10 atoms, 36 k-points): 7 s (with a search for the band edges over many further k-points) and 12 s (bands at 11 k-points) on 16 vCPUs.", "Together these used 11 vCPU-minutes."]}}